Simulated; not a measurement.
{"material": "Al₀.₇₅Ga₀.₂₅N/AlN on GaN(0001)", "family": "junctions of wurtzite nitrides and oxides", "design": {"substrate": "GaN", "face": "0001", "first": "Al0.75Ga0.25N", "second": "AlN"}, "junction": "Al₀.₇₅Ga₀.₂₅N/AlN on GaN(0001)", "substrate": "GaN", "face": "0001", "method": "VASP. Each layer is strained to the substrate's lattice and relaxed in r²SCAN+rVV10. Its band edges are HSE06's, plus the shift that spin–orbit coupling gives the valence edge in r²SCAN. A superlattice of the two, relaxed in r²SCAN, lines them up. An alloy's conduction edge is the centre of its lowest unfolded valley.", "check_against_measurements": {"summary": "Against ten measured wurtzite junctions, all with GaN or ZnO as one side, changes in the barrier for holes were worse than predicting none. That comes from ScAlN on GaN, which missed a second-hand value (Jin et al., 2020, as quoted by Lonergan et al., 2026) by 0.79 eV. Our DFT code gives the same barrier within 0.01, and the cause is unchecked. Scandium was left out of these rules after that was seen. The other nine missed by 0.07 on average, where their measured barriers average only 0.11 and none is over 0.25, so they miss the bar too. Of four barriers for electrons, two came out at about half the measured value, and one at over twice it. Larger barriers are unchecked, and the gaps weren't scored.", "properties": {"barrier for electrons": {"bar": "missed, with only four measured junctions against the six needed, which were 0.18 eV off on barriers that average 0.33", "least_change_taken_as_resolved": "0.35 eV"}, "barrier for holes": {"bar": "missed, with an error in a change of 0.25 eV, or 0.09 without one junction with scandium, where predicting no change has 0.17 and the bar is half of that", "least_change_taken_as_resolved": "0.35 eV"}}, "failed": {"barrier for holes, counting one junction with scandium, which was then left out of the family": "an error in a change of 0.25 eV, against a bar of 0.09 and 0.17 for predicting no change"}}, "limits": "The atoms are at rest and the interfaces abrupt. Each layer is taken as coherent and uniform, whether or not it could be grown so. This method's gaps are mostly too small, by up to about 0.3 eV in cubic III–V compounds, 0.5 in cubic II–VI ones and 0.9 in ZnO, so it can close a narrow gap that is really open. On this polar face the layers' polarisation gives them fields. The barriers are the steps at the interfaces, without those. An alloy's small cell can split its top valence bands without any strain, which lifts its valence edge. The small cell also mixes the valleys, so the conduction edge can lie 0.3 eV above the cell's lowest level, and is then uncertain by about 0.1. The line-up is the mean over two cuts of the alloy's cell, of which the first is shown.", "definition": "A barrier is the step in energy that a carrier meets in passing from the first layer into the second, as the mean of the superlattice's two interfaces. For electrons it is the second layer's conduction edge less the first's, and for holes the first layer's valence edge less the second's.", "barriers_eV": {"HSE06": {"electrons": 0.448, "holes": 0.088}, "HSE06 with spin–orbit coupling": {"electrons": 0.448, "holes": 0.088}}, "alignment_as_calculated": "of type I, with both carriers in the first layer, though its smaller barrier is near enough to zero for the method's error to change the type", "fields_along_0001_in_the_superlattices_layers_MV_per_cm": [-2.3, 2.1], "first_layer": {"material": "Al0.75Ga0.25N", "cell": "one special quasirandom structure of 32 atoms", "unstrained_a_by_Vegards_law_A": 3.122, "mean_strain_in_plane_percent": 1.92, "strain_along_growth_axis_percent": -0.91, "mean_tensile_stress_in_plane_GPa": 8.8, "mean_bond_lengths_A": {"Al–N": 1.91, "Ga–N": 1.961}, "band_gap_eV": {"HSE06": 4.545, "HSE06 with spin–orbit coupling": 4.544}, "HSE06_valleys_above_conduction_edge_eV": {"Γ": [0.0], "U": [1.35, 1.35, 1.35], "K": [1.8], "M": [1.9, 1.92, 1.9]}, "r2SCAN_splitting_of_top_two_valence_bands_by_strain_and_the_cells_low_symmetry_eV": 0.31, "structure_before_relaxing": {"cell_A": [[6.364, 0.0, 0.0], [-3.182, 5.511, 0.0], [0.0, 0.0, 9.932]], "symbols": ["Al", "N", "Al", "N", "Al", "N", "Ga", "N", "Al", "N", "Ga", "N", "Al", "N", "Al", "N", "Al", "N", "Al", "N", "Al", "N", "Ga", "N", "Al", "N", "Al", "N", "Ga", "N", "Al", "N"], "positions_A": [[0.0, 1.837, 1.241], [0.0, 1.837, 3.104], [1.591, 0.919, 3.724], [1.591, 0.919, 0.621], [0.0, 1.837, 6.207], [0.0, 1.837, 8.07], [1.591, 0.919, 8.69], [1.591, 0.919, 5.587], [-1.591, 4.593, 1.241], [-1.591, 4.593, 3.104], [0.0, 3.674, 3.724], [0.0, 3.674, 0.621], [-1.591, 4.593, 6.207], [-1.591, 4.593, 8.07], [0.0, 3.674, 8.69], [0.0, 3.674, 5.587], [3.182, 1.837, 1.241], [3.182, 1.837, 3.104], [4.773, 0.919, 3.724], [4.773, 0.919, 0.621], [3.182, 1.837, 6.207], [3.182, 1.837, 8.07], [4.773, 0.919, 8.69], [4.773, 0.919, 5.587], [1.591, 4.593, 1.241], [1.591, 4.593, 3.104], [3.182, 3.674, 3.724], [3.182, 3.674, 0.621], [1.591, 4.593, 6.207], [1.591, 4.593, 8.07], [3.182, 3.674, 8.69], [3.182, 3.674, 5.587]]}, "structure_after_relaxing": {"cell_A": [[6.364, 0.0, 0.0], [-3.182, 5.511, 0.0], [0.0, 0.0, 9.955]], "symbols": ["Al", "N", "Al", "N", "Al", "N", "Ga", "N", "Al", "N", "Ga", "N", "Al", "N", "Al", "N", "Al", "N", "Al", "N", "Al", "N", "Ga", "N", "Al", "N", "Al", "N", "Ga", "N", "Al", "N"], "positions_A": [[0.001, 1.839, 1.231], [0.003, 1.797, 3.124], [1.591, 0.916, 3.706], [1.594, 0.921, 0.696], [0.0, 1.833, 6.184], [-0.001, 1.875, 8.082], [1.593, 0.921, 8.687], [1.591, 0.914, 5.62], [-1.593, 4.59, 1.22], [-1.627, 4.614, 3.115], [-0.002, 3.675, 3.7], [-0.003, 3.672, 0.652], [-1.596, 4.593, 6.197], [-1.594, 4.553, 8.104], [-0.006, 3.672, 8.695], [-0.035, 3.657, 5.651], [3.18, 1.842, 1.242], [3.179, 1.838, 3.145], [4.773, 0.919, 3.694], [4.77, 0.923, 0.706], [3.183, 1.839, 6.17], [3.182, 1.88, 8.071], [4.77, 0.928, 8.699], [4.774, 0.955, 5.598], [1.593, 4.588, 1.216], [1.626, 4.609, 3.118], [3.184, 3.674, 3.698], [3.185, 3.668, 0.65], [1.598, 4.593, 6.197], [1.593, 4.555, 8.16], [3.187, 3.671, 8.699], [3.219, 3.657, 5.595]]}}, "second_layer": {"material": "AlN", "cell": "four atoms", "unstrained_a_by_Vegards_law_A": 3.102, "mean_strain_in_plane_percent": 2.58, "strain_along_growth_axis_percent": -1.56, "mean_tensile_stress_in_plane_GPa": 11.5, "mean_bond_lengths_A": {"Al–N": 1.913}, "band_gap_eV": {"HSE06": 5.08, "HSE06 with spin–orbit coupling": 5.08}, "HSE06_valleys_above_conduction_edge_eV": {"Γ": [0.0], "U": [1.04, 1.04, 1.04], "K": [1.26], "M": [1.55, 1.55, 1.55]}, "r2SCAN_splitting_of_top_two_valence_bands_eV": 0.531, "structure_before_relaxing": {"cell_A": [[3.182, 0.0, 0.0], [-1.591, 2.756, 0.0], [0.0, 0.0, 4.895]], "symbols": ["Al", "N", "Al", "N"], "positions_A": [[0.0, 1.837, 1.224], [0.0, 1.837, 3.059], [1.591, 0.919, 3.671], [1.591, 0.919, 0.612]]}, "structure_after_relaxing": {"cell_A": [[3.182, 0.0, 0.0], [-1.591, 2.756, 0.0], [0.0, 0.0, 4.892]], "symbols": ["Al", "N", "Al", "N"], "positions_A": [[0.0, 1.837, 1.189], [-0.0, 1.837, 3.092], [1.591, 0.919, 3.635], [1.591, 0.919, 0.646]]}}, "superlattice_before_relaxing": {"cell_A": [[6.364, 0.0, 0.0], [-3.182, 5.511, 0.0], [0.0, 0.0, 29.609]], "symbols": ["Al", "N", "Al", "N", "Al", "N", "Ga", "N", "Al", "N", "Ga", "N", "Al", "N", "Al", "N", "Al", "N", "Al", "N", "Al", "N", "Ga", "N", "Al", "N", "Al", "N", "Ga", "N", "Al", "N", "Al", "N", "Al", "N", "Al", "N", "Ga", "N", "Al", "N", "Al", "N", "Al", "N", "Al", "N", "Al", "N", "Al", "N", "Al", "N", "Al", "N", "Al", "N", "Al", "N", "Al", "N", "Al", "N", "Al", "N", "Al", "N", "Al", "N", "Al", "N", "Al", "N", "Al", "N", "Al", "N", "Al", "N", "Al", "N", "Al", "N", "Al", "N", "Al", "N", "Al", "N", "Al", "N", "Al", "N", "Al", "N"], "positions_A": [[0.001, 1.839, 1.231], [0.003, 1.797, 3.124], [1.591, 0.916, 3.706], [1.594, 0.921, 0.696], [0.0, 1.833, 6.184], [-0.001, 1.875, 8.082], [1.593, 0.921, 8.687], [1.591, 0.914, 5.62], [-1.593, 4.59, 1.22], [-1.627, 4.614, 3.115], [-0.002, 3.675, 3.7], [-0.003, 3.672, 0.652], [-1.596, 4.593, 6.197], [-1.594, 4.553, 8.104], [-0.006, 3.672, 8.695], [-0.035, 3.657, 5.651], [3.18, 1.842, 1.242], [3.179, 1.838, 3.145], [4.773, 0.919, 3.694], [4.77, 0.923, 0.706], [3.183, 1.839, 6.17], [3.182, 1.88, 8.071], [4.77, 0.928, 8.699], [4.774, 0.955, 5.598], [1.593, 4.588, 1.216], [1.626, 4.609, 3.118], [3.184, 3.674, 3.698], [3.185, 3.668, 0.65], [1.598, 4.593, 6.197], [1.593, 4.555, 8.16], [3.187, 3.671, 8.699], [3.219, 3.657, 5.595], [0.001, 1.839, 11.186], [0.003, 1.797, 13.079], [1.591, 0.916, 13.661], [1.594, 0.921, 10.651], [-1.593, 4.59, 11.175], [-1.627, 4.614, 13.07], [-0.002, 3.675, 13.655], [-0.003, 3.672, 10.607], [3.18, 1.842, 11.197], [3.179, 1.838, 13.1], [4.773, 0.919, 13.649], [4.77, 0.923, 10.661], [1.593, 4.588, 11.17], [1.626, 4.609, 13.072], [3.184, 3.674, 13.653], [3.185, 3.668, 10.605], [0.0, 1.837, 16.121], [0.0, 1.837, 18.024], [1.591, 0.919, 18.567], [1.591, 0.919, 15.578], [0.0, 1.837, 21.014], [0.0, 1.837, 22.916], [1.591, 0.919, 23.46], [1.591, 0.919, 20.47], [0.0, 1.837, 25.906], [0.0, 1.837, 27.809], [1.591, 0.919, 28.352], [1.591, 0.919, 25.363], [-1.591, 4.593, 16.121], [-1.591, 4.593, 18.024], [0.0, 3.674, 18.567], [0.0, 3.674, 15.578], [-1.591, 4.593, 21.014], [-1.591, 4.593, 22.916], [0.0, 3.674, 23.46], [0.0, 3.674, 20.47], [-1.591, 4.593, 25.906], [-1.591, 4.593, 27.809], [0.0, 3.674, 28.352], [0.0, 3.674, 25.363], [3.182, 1.837, 16.121], [3.182, 1.837, 18.024], [4.773, 0.919, 18.567], [4.773, 0.919, 15.578], [3.182, 1.837, 21.014], [3.182, 1.837, 22.916], [4.773, 0.919, 23.46], [4.773, 0.919, 20.47], [3.182, 1.837, 25.906], [3.182, 1.837, 27.809], [4.773, 0.919, 28.352], [4.773, 0.919, 25.363], [1.591, 4.593, 16.121], [1.591, 4.593, 18.024], [3.182, 3.674, 18.567], [3.182, 3.674, 15.578], [1.591, 4.593, 21.014], [1.591, 4.593, 22.916], [3.182, 3.674, 23.46], [3.182, 3.674, 20.47], [1.591, 4.593, 25.906], [1.591, 4.593, 27.809], [3.182, 3.674, 28.352], [3.182, 3.674, 25.363]]}, "superlattice_after_relaxing": {"cell_A": [[6.364, 0.0, 0.0], [-3.182, 5.511, 0.0], [0.0, 0.0, 29.609]], "symbols": ["Al", "N", "Al", "N", "Al", "N", "Ga", "N", "Al", "N", "Ga", "N", "Al", "N", "Al", "N", "Al", "N", "Al", "N", "Al", "N", "Ga", "N", "Al", "N", "Al", "N", "Ga", "N", "Al", "N", "Al", "N", "Al", "N", "Al", "N", "Ga", "N", "Al", "N", "Al", "N", "Al", "N", "Al", "N", "Al", "N", "Al", "N", "Al", "N", "Al", "N", "Al", "N", "Al", "N", "Al", "N", "Al", "N", "Al", "N", "Al", "N", "Al", "N", "Al", "N", "Al", "N", "Al", "N", "Al", "N", "Al", "N", "Al", "N", "Al", "N", "Al", "N", "Al", "N", "Al", "N", "Al", "N", "Al", "N", "Al", "N"], "positions_A": [[0.001, 1.833, 1.214], [0.002, 1.794, 3.115], [1.591, 0.917, 3.695], [1.593, 0.92, 0.662], [0.001, 1.833, 6.175], [0.0, 1.876, 8.079], [1.593, 0.921, 8.682], [1.591, 0.916, 5.613], [-1.594, 4.596, 1.213], [-1.627, 4.616, 3.11], [-0.003, 3.674, 3.686], [0.0, 3.674, 0.671], [-1.596, 4.594, 6.184], [-1.594, 4.554, 8.098], [-0.006, 3.673, 8.687], [-0.035, 3.657, 5.645], [3.181, 1.836, 1.222], [3.18, 1.835, 3.133], [4.773, 0.921, 3.687], [4.771, 0.919, 0.666], [3.182, 1.84, 6.162], [3.181, 1.88, 8.068], [4.77, 0.928, 8.691], [4.774, 0.957, 5.595], [1.594, 4.595, 1.216], [1.626, 4.614, 3.118], [3.185, 3.673, 3.684], [3.182, 3.671, 0.665], [1.598, 4.593, 6.187], [1.593, 4.555, 8.157], [3.188, 3.671, 8.691], [3.219, 3.656, 5.588], [0.0, 1.841, 11.18], [0.001, 1.799, 13.078], [1.591, 0.918, 13.646], [1.594, 0.921, 10.653], [-1.594, 4.589, 11.169], [-1.627, 4.61, 13.071], [0.001, 3.676, 13.654], [-0.004, 3.672, 10.604], [3.182, 1.843, 11.19], [3.181, 1.84, 13.098], [4.773, 0.917, 13.642], [4.77, 0.924, 10.659], [1.593, 4.588, 11.161], [1.627, 4.609, 13.066], [3.182, 3.674, 13.649], [3.185, 3.669, 10.601], [-0.0, 1.829, 16.119], [-0.0, 1.833, 18.02], [1.592, 0.919, 18.571], [1.591, 0.917, 15.554], [0.0, 1.837, 21.021], [0.0, 1.837, 22.922], [1.591, 0.918, 23.472], [1.592, 0.919, 20.472], [-0.0, 1.837, 25.925], [-0.0, 1.837, 27.826], [1.592, 0.919, 28.373], [1.59, 0.918, 25.373], [-1.597, 4.596, 16.122], [-1.594, 4.594, 18.021], [0.0, 3.674, 18.564], [0.0, 3.675, 15.615], [-1.591, 4.592, 21.021], [-1.591, 4.592, 22.923], [-0.0, 3.674, 23.474], [-0.0, 3.674, 20.468], [-1.591, 4.593, 25.925], [-1.591, 4.592, 27.826], [0.0, 3.674, 28.379], [-0.0, 3.674, 25.375], [3.182, 1.836, 16.107], [3.182, 1.837, 18.013], [4.772, 0.919, 18.571], [4.773, 0.917, 15.552], [3.182, 1.837, 21.024], [3.182, 1.837, 22.924], [4.773, 0.918, 23.472], [4.772, 0.919, 20.472], [3.182, 1.837, 25.922], [3.182, 1.837, 27.822], [4.772, 0.919, 28.375], [4.773, 0.918, 25.373], [1.597, 4.596, 16.122], [1.594, 4.595, 18.021], [3.182, 3.673, 18.571], [3.182, 3.675, 15.556], [1.591, 4.592, 21.021], [1.591, 4.592, 22.922], [3.182, 3.674, 23.473], [3.182, 3.673, 20.472], [1.591, 4.593, 25.925], [1.591, 4.593, 27.826], [3.182, 3.673, 28.376], [3.182, 3.675, 25.374]]}, "run_times": ["r²SCAN+rVV10 relaxation of a strained layer in VASP, 2 runs (4 to 32 atoms): 103 to 1,405 s each on 16 vCPUs (AMD EPYC).", "r²SCAN and HSE06 levels of a strained layer in VASP, 2 runs (4 to 32 atoms): 64 to 1,510 s each on 16 vCPUs (AMD EPYC, Intel Xeon).", "r²SCAN levels of a strained layer, without and with spin–orbit coupling, in VASP, 2 runs (4 to 32 atoms): 24 to 894 s each on 16 vCPUs (AMD EPYC, Intel Xeon).", "r²SCAN relaxation of the superlattice in VASP, 2 runs (96 atoms): 451 to 1,339 s each on 60 vCPUs (AMD EPYC, Intel Xeon)."]}